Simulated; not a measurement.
{"formula": "In2WO6", "space_group": "P2_12_12_1", "property": "effective masses", "method": {"name": "r²SCAN without spin–orbit coupling or phonons, as the bare bands' conductivity masses, averaged over each edge's carriers at 300 K", "program": "The DFT code and BoltzTraP2 26.3.1", "known_error": "We have no test on bands as narrow as its holes', whose masses depend strongly on the functional, and whose real carriers often hop as small polarons, while in our tests the electrons' masses of 12 semiconductors were 8% off HSE06's."}, "notes": ["A carrier's mass is the harmonic mean over directions.", "The distance to the next band is the least at one k-point, among the states within 0.1 eV of the edge.", "Spin–orbit coupling on its heavy atoms can change the masses markedly.", "Coordinates of k are in the reciprocal axes of the conventional cell.", "The remaining notes are on the crystal's structure and ground state.", "In a wide-gap oxide of Ti, V, Nb, Ta, Mo or W, the gap in r²SCAN is typically 0 to 15% below the measured edge of absorption, by our tests."], "values": {"electron_mass_mₑ": 2.1, "electron_masses_by_direction_mₑ": {"along c": 1.1, "along b": 3.0, "along a": 4.0}, "electron_density_of_states_mass_mₑ": 3.8, "effective_density_of_conduction_states_at_300_K_per_cm3": 1.8e+20, "conduction_bottom_at": "zone-boundary point k = (0, 0.5, 0)", "distance_to_the_next_conduction_band_eV": 0.0, "hole_mass_mₑ": 5.9, "hole_masses_by_direction_mₑ": {"along a": 4.4, "along c": 6.7, "along b": 7.5}, "hole_density_of_states_mass_mₑ": 7.7, "effective_density_of_valence_states_at_300_K_per_cm3": 5.4e+20, "valence_top_at": "near k = (0.22, 0, 0)", "distance_to_the_next_valence_band_eV": 0.0}, "structure": {"cell": {"a": 4.828, "b": 8.878, "c": 10.363}, "sites": [["In", "4a", -0.0041, 0.1851, 0.3491], ["In", "4a", 0.0015, 0.6425, 0.5953], ["W", "4a", 0.001, 0.5048, 0.873], ["O", "4a", 0.2216, 0.8436, 0.5556], ["O", "4a", 0.2212, 0.9917, 0.7809], ["O", "4a", 0.2121, 0.5196, 0.0308], ["O", "4a", 0.2293, 0.6432, 0.784], ["O", "4a", 0.2243, 0.1534, 0.5491], ["O", "4a", 0.2684, 0.6629, 0.3168]], "relaxed_in": "r²SCAN", "starting_structure": "a calculated one from the Materials Project"}, "ground_state": {"method": "r²SCAN", "program": "dft", "energy_above_hull_meV_per_atom": 15, "magnetic_order": "none"}, "notes_on_the_results": {"notes": ["Two bands meet at the conduction bottom, to within 5 meV.", "The remaining notes are on the crystal's structure and ground state.", "The crystal lies 15 meV per atom above another structure of this formula, one built by analogy with a form of Fe₂WO₆, in space group Pbcn."]}, "run_times": {"this_property": ["r²SCAN single point with band energies, 5 runs (36 atoms, 24 k-points): from 19 s (bands at 32 k-points) to 3.7 min (bands at 320 k-points) on 16 vCPUs (AMD EPYC), summing to 9.5 min.", "r²SCAN single point with band energies (36 atoms, 24 k-points, bands at 1 k-point): 18 s on 4 vCPUs (AMD EPYC).", "BoltzTraP2, band interpolation and Boltzmann transport (36 atoms, 16 bands, 437 irreducible k-points): 5 s on 4 vCPUs (AMD EPYC).", "Together these used 2.6 vCPU-hours."]}}